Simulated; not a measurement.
{"material": "Cu on In₂AsP(110)", "family": "semiconductors under one contact", "design": {"semiconductor": "In2AsP", "face": "(110)", "contact": "Cu"}, "name": "Cu on In₂AsP(110)", "semiconductor": "In2AsP", "semiconductor_face": "(110)", "contact": "Cu", "contact_structure": "fcc", "contact_space_group": "Fm-3m", "spin": "none, so any magnetic order is left out", "terminating_element": null, "segregated_element": null, "method": "Periodic cells of alternating semiconductor and contact, each with two interfaces and its own orientation of the contact, which takes the strain. The learned potential PET-MAD chose each cell's endings and arrangement. Our DFT code then relaxed all but the semiconductor's middle in r²SCAN (PAW, 480 eV). A barrier joins r²SCAN's Fermi level to the bulk's HSE06 band edges through the electrostatic potential in that middle, with spin–orbit coupling in the valence edge. It and the interface energy are means of the cell's two interfaces. The interface energy is against the bulk semiconductor and the strained contact, whose strain energy is the learned potential's, at the chemical potentials given, which are in the middle of any range that is left free, and against the pure element for any added atoms. That with no reservoir has each cell at the potentials that favour it least, of those that the two crystals allow with the difference between the two mixed elements held as given. A relaxation has settled once its forces are under 0.12 eV/Å and the next step promises under 0.03 eV, or once they are under 0.35 eV/Å and two steps have gained under 0.03 eV.", "check_against_measurements": {"summary": "The calculated electron barriers were compared with 84 published values, for cleanly laid metals and a few silicides on 16 semiconductors, and their difference between two semiconductors under one contact was 0.42 eV off (root mean square), or 0.38 eV without two partly finished cases. Diamond, SiC, GaN and ZnO were then set aside, as their barriers had been 0.6 to 1.2 eV off in separate checks of changing the contact, and on the other eleven it was 0.30 eV off, against 0.58 eV for predicting none, with barriers that were 0.16 eV too low on average, and nearly 0.4 eV on ZnS, ZnTe and CdTe. The difference between two contacts on one III–V crystal was worse than predicting none, and so was that between two nitrides or other such compounds on Si or Ge. On Ge, counting a later comparison, six of the seven contacts that were calculated under 0.35 eV measure 0.49 to 0.60. The ordered alloys, InAs, GaSb, AlSb, AlP, BP, BAs, BeTe, CdSe, the polar faces of CdS, compound contacts on any of these but Si and Ge, hole barriers, interface energies and the effect of changing the face are unchecked.", "properties": {"electron barrier": {"bar": "missed, with an error in a change of 0.42 eV, against a bar of 0.40 and 1.50 for predicting no change, once two partly finished cases are counted", "least_change_taken_as_resolved": "0.45 eV"}}, "failed": {"a barrier's change between two contacts on one III–V crystal": "an error in a change of 0.22 eV, against a bar of 0.40 and 0.17 for predicting no change", "a barrier's change between two nitrides or other such compounds on Si or Ge": "an error in a change of 0.36 eV, against a bar of 0.40 and 0.26 for predicting no change"}}, "notes": ["arsenic's chemical potential is against its layers as r²SCAN relaxed them, which lie much further apart than in grey arsenic", "every interface is clean and at 0 K; the search lets the outer 3 to 4 Å of each crystal mix, which for a reactive metal can take up most or all of the contact, as that may be only 11 Å thick", "the search is short and can miss the lowest arrangement, and the barriers have no image lowering or band bending", "the k-mesh is shifted to leave out the zone's centre, so states at a band's very edge aren't sampled; a negative barrier means that the Fermi level lies in the band, and its size is rough", "VASP supplied the band edges' small steps from the k-mesh to the true extrema, and the spin–orbit shift", "the two mixed elements' chemical potentials differ as the energies of formation of InAs and InP do, or as nearly as the contact allows", "In₂AsP is an ordered crystal, which stands for the alloy with equal parts"], "caution": "Some of these results are doubtful; see the notes after them.", "electron_barrier_eV": -0.14, "hole_barrier_eV": 0.89, "hse06_band_gap_eV": 0.75, "interface_energy_J_per_m2": 0.97, "interface_energy_with_no_reservoir_J_per_m2": 1.04, "values_are": "means over the cells", "cells_without_a_result": 0, "barrier_standard_error_eV": 0.07, "barrier_standard_error_is": "from the 0.14 eV by which such a contact's cells usually scatter", "chemical_potentials_against_the_elements_eV": {"In": -0.37, "As": -0.39, "P": -0.37, "Cu": 0.0}, "cells": [{"contact_face": "(100)", "contact_strains_percent": [2.8, -3.1], "area_angstrom2": 76.5, "formula": "As18Cu98In36P18", "electron_barrier_eV": -0.18, "hole_barrier_eV": 0.93, "interface_energy_J_per_m2": 1.1, "k_mesh": [4, 4, 1], "largest_force_eV_per_angstrom": 0.084, "relaxation_settled": true, "thickest_mixed_layer_angstrom": 0.5, "contact_atoms": 98, "contact_atoms_over_3.6_angstrom_from_the_semiconductors": 66, "structure_from_the_learned_potential": {"lattice_angstrom": [[4.248, 6.001, 0.0], [-8.496, 6.001, 0.0], [2.877, 0.977, 40.071]], "species": ["Cu", "Cu", "Cu", "Cu", "Cu", "Cu", "Cu", "Cu", "Cu", "Cu", "Cu", "Cu", "Cu", "Cu", "Cu", "Cu", "Cu", "Cu", "Cu", "Cu", "Cu", "Cu", "Cu", "In", "P", "P", "Cu", "Cu", "P", "In", "In", "As", "In", "In", "In", "As", "As", "P", "In", "P", "P", "In", "In", "As", "As", "As", "In", "In", "In", "In", "P", "In", "P", "In", "P", "As", "As", "As", "In", "In", "In", "In", "P", "In", "P", "In", "P", "As", "As", "As", "In", "In", "In", "In", "P", "In", "P", "In", "P", "In", "In", "In", "As", "As", "As", "P", "P", "P", "In", "In", "In", "In", "In", "In", "As", "As", "Cu", "As", "Cu", "Cu", "Cu", "Cu", "Cu", "Cu", "Cu", "Cu", "Cu", "Cu", "Cu", "Cu", "Cu", "Cu", "Cu", "Cu", "Cu", "Cu", "Cu", "Cu", "Cu", "Cu", "Cu", "Cu", "Cu", "Cu", "Cu", "Cu", "Cu", "Cu", "Cu", "Cu", "Cu", "Cu", "Cu", "Cu", "Cu", "Cu", "Cu", "Cu", "Cu", "Cu", "Cu", "Cu", "Cu", "Cu", "Cu", "Cu", "Cu", "Cu", "Cu", "Cu", "Cu", "Cu", "Cu", "Cu", "Cu", "Cu", "Cu", "Cu", "Cu", "Cu", "Cu", "Cu", "Cu", "Cu", "Cu", "Cu", "Cu", "Cu", "Cu", "Cu"], "cartesian_positions_angstrom": [[-7.168, 7.236, -15.533], [-2.23, 8.269, -15.462], [-4.699, 7.768, -15.458], [3.147, 6.658, -15.449], [-1.869, 5.741, -15.428], [0.251, 8.749, -15.42], [-1.479, 3.196, -15.409], [-2.608, 10.772, -15.444], [0.994, 3.694, -15.423], [-5.045, 10.201, -15.426], [0.624, 6.203, -15.408], [-4.377, 5.277, -15.405], [-5.861, 6.292, -13.708], [1.721, 7.619, -13.688], [-3.246, 6.851, -13.629], [-0.77, 7.225, -13.63], [-0.45, 4.727, -13.635], [-2.981, 4.333, -13.624], [-3.64, 9.351, -13.609], [-6.081, 8.719, -13.591], [2.054, 5.148, -13.596], [-0.027, 1.958, -13.605], [-1.195, 9.823, -13.586], [-4.287, 11.5, -12.184], [-1.566, 3.149, -12.306], [-2.172, 8.282, -12.105], [0.306, 8.7, -11.878], [0.77, 3.504, -11.843], [-6.671, 7.394, -11.755], [-4.409, 5.652, -11.675], [0.696, 6.166, -11.503], [-4.328, 10.524, -9.66], [-2.172, 2.961, -9.632], [-2.22, 8.978, -9.567], [-6.342, 8.865, -9.495], [0.03, 4.486, -9.497], [-4.306, 4.497, -9.391], [-2.096, 1.532, -7.485], [4.215, 5.999, -7.47], [-2.1, 7.512, -7.471], [-6.402, 7.45, -7.402], [0.048, 6.083, -7.396], [-4.233, 6.126, -7.333], [-4.248, 4.501, -5.309], [-4.248, 10.502, -5.309], [0.0, 4.501, -5.309], [-2.124, 8.954, -5.309], [-6.372, 8.954, -5.309], [-2.124, 2.953, -5.309], [-4.248, 6.048, -3.186], [-2.124, 7.501, -3.186], [0.0, 0.047, -3.186], [-6.372, 7.501, -3.186], [0.0, 6.048, -3.186], [-2.124, 1.5, -3.186], [-4.248, 4.501, -1.062], [-4.248, 10.502, -1.062], [0.0, 4.501, -1.062], [-2.124, 8.954, -1.062], [-6.372, 8.954, -1.062], [-2.124, 2.953, -1.062], [-4.248, 6.048, 1.062], [-2.124, 7.501, 1.062], [0.0, 0.047, 1.062], [-6.372, 7.501, 1.062], [0.0, 6.048, 1.062], [-2.124, 1.5, 1.062], [-4.248, 4.501, 3.186], [-4.248, 10.502, 3.186], [0.0, 4.501, 3.186], [-2.124, 8.954, 3.186], [-6.372, 8.954, 3.186], [-2.124, 2.953, 3.186], [-4.248, 6.048, 5.309], [-2.124, 7.501, 5.309], [0.0, 0.047, 5.309], [-6.372, 7.501, 5.309], [0.0, 6.048, 5.309], [-2.124, 1.5, 5.309], [-2.145, 3.004, 7.368], [-6.302, 8.995, 7.381], [-2.181, 8.929, 7.416], [-4.31, 4.455, 7.439], [0.024, 4.477, 7.451], [-4.214, 10.578, 7.518], [-2.248, 7.318, 9.426], [2.092, 7.534, 9.481], [-6.259, 7.614, 9.511], [-0.022, 6.041, 9.54], [0.059, 0.228, 9.577], [-4.375, 5.848, 9.645], [-2.573, 8.352, 11.685], [-5.75, 8.945, 11.693], [-2.334, 2.576, 11.776], [-4.7, 4.271, 11.882], [-0.076, 5.223, 12.103], [2.389, 5.638, 12.115], [-7.92, 6.12, 12.229], [-6.345, 5.125, 13.76], [-4.226, 8.161, 13.769], [-0.85, 1.305, 13.767], [-1.542, 6.3, 13.767], [-3.957, 5.7, 13.783], [0.922, 6.784, 13.789], [-6.763, 7.646, 13.8], [1.373, 4.128, 13.795], [-1.13, 3.786, 13.798], [-4.628, 10.621, 13.848], [-3.597, 3.27, 13.918], [-1.77, 8.71, 14.048], [-5.707, 9.18, 15.582], [-5.347, 6.7, 15.617], [2.406, 5.714, 15.585], [0.296, 2.702, 15.595], [-2.175, 2.228, 15.614], [-7.834, 6.199, 15.6], [-2.901, 7.18, 15.648], [-0.06, 5.215, 15.621], [-2.526, 4.746, 15.653], [-3.251, 9.718, 15.688], [-5.007, 4.235, 15.714], [-0.37, 7.694, 15.71], [-6.444, 5.227, 17.452], [-4.312, 8.212, 17.443], [-6.78, 7.711, 17.408], [-0.752, 1.206, 17.395], [-4.684, 10.721, 17.422], [1.366, 4.198, 17.4], [-1.102, 3.703, 17.422], [-3.568, 3.208, 17.457], [1.042, 6.69, 17.44], [-1.455, 6.205, 17.451], [-3.947, 5.717, 17.47], [-1.826, 8.701, 17.458], [-7.862, 6.223, 19.234], [-5.736, 9.219, 19.227], [0.302, 2.707, 19.224], [-2.15, 2.192, 19.235], [2.427, 5.707, 19.245], [-0.033, 5.196, 19.232], [-2.504, 4.695, 19.239], [-5.006, 4.204, 19.232], [-0.38, 7.697, 19.237], [-2.873, 7.208, 19.243], [-5.378, 6.721, 19.242], [-3.254, 9.719, 19.227], [-0.759, 1.207, 21.064], [1.354, 4.211, 21.052], [-1.1, 3.699, 21.055], [-3.574, 3.2, 21.035], [1.024, 6.702, 21.058], [-1.44, 6.193, 21.039], [-3.931, 5.701, 21.012], [-6.431, 5.212, 21.013], [-1.809, 8.706, 21.017], [-4.309, 8.213, 21.019], [-6.795, 7.72, 21.038], [-4.666, 10.713, 21.036], [-2.169, 2.208, 22.859], [-0.047, 5.206, 22.883], [-2.525, 4.718, 22.842], [-5.004, 4.218, 22.812], [-0.402, 7.712, 22.838], [-2.869, 7.209, 22.799], [-5.359, 6.692, 22.796], [-7.831, 6.194, 22.846], [-3.233, 9.71, 22.791], [-5.724, 9.208, 22.827], [0.305, 2.698, 22.874], [2.435, 5.698, 22.865]]}, "structure_relaxed_in_r2scan": {"lattice_angstrom": [[4.248, 6.001, 0.0], [-8.496, 6.001, 0.0], [2.866, 0.949, 40.098]], "species": ["Cu", "Cu", "Cu", "Cu", "Cu", "Cu", "Cu", "Cu", "Cu", "Cu", "Cu", "Cu", "Cu", "Cu", "Cu", "Cu", "Cu", "Cu", "Cu", "Cu", "Cu", "Cu", "Cu", "In", "P", "P", "Cu", "Cu", "P", "In", "In", "As", "In", "In", "In", "As", "As", "P", "In", "P", "P", "In", "In", "As", "As", "As", "In", "In", "In", "In", "P", "In", "P", "In", "P", "As", "As", "As", "In", "In", "In", "In", "P", "In", "P", "In", "P", "As", "As", "As", "In", "In", "In", "In", "P", "In", "P", "In", "P", "In", "In", "In", "As", "As", "As", "P", "P", "P", "In", "In", "In", "In", "In", "In", "As", "As", "Cu", "As", "Cu", "Cu", "Cu", "Cu", "Cu", "Cu", "Cu", "Cu", "Cu", "Cu", "Cu", "Cu", "Cu", "Cu", "Cu", "Cu", "Cu", "Cu", "Cu", "Cu", "Cu", "Cu", "Cu", "Cu", "Cu", "Cu", "Cu", "Cu", "Cu", "Cu", "Cu", "Cu", "Cu", "Cu", "Cu", "Cu", "Cu", "Cu", "Cu", "Cu", "Cu", "Cu", "Cu", "Cu", "Cu", "Cu", "Cu", "Cu", "Cu", "Cu", "Cu", "Cu", "Cu", "Cu", "Cu", "Cu", "Cu", "Cu", "Cu", "Cu", "Cu", "Cu", "Cu", "Cu", "Cu", "Cu", "Cu", "Cu", "Cu", "Cu", "Cu", "Cu"], "cartesian_positions_angstrom": [[-7.155, 7.256, -15.524], [-2.208, 8.287, -15.471], [-4.689, 7.796, -15.451], [3.155, 6.699, -15.467], [-1.868, 5.762, -15.456], [0.256, 8.768, -15.453], [-1.48, 3.231, -15.438], [-2.608, 10.792, -15.45], [0.985, 3.72, -15.442], [-5.05, 10.239, -15.421], [0.624, 6.226, -15.447], [-4.392, 5.305, -15.431], [-5.854, 6.317, -13.697], [1.729, 7.652, -13.734], [-3.221, 6.854, -13.631], [-0.751, 7.239, -13.635], [-0.457, 4.775, -13.669], [-3.0, 4.356, -13.671], [-3.625, 9.344, -13.622], [-6.074, 8.768, -13.594], [2.002, 5.189, -13.609], [-0.019, 2.025, -13.628], [-1.199, 9.841, -13.612], [-4.315, 11.52, -12.237], [-1.577, 3.228, -12.385], [-2.157, 8.288, -12.106], [0.296, 8.729, -11.916], [0.781, 3.572, -11.865], [-6.688, 7.416, -11.781], [-4.395, 5.66, -11.67], [0.824, 6.233, -11.393], [-4.35, 10.532, -9.662], [-2.231, 2.808, -9.677], [-2.244, 8.981, -9.566], [-6.369, 8.853, -9.486], [-0.044, 4.402, -9.522], [-4.301, 4.472, -9.389], [-2.109, 1.506, -7.429], [4.211, 5.991, -7.478], [-2.091, 7.503, -7.454], [-6.398, 7.438, -7.376], [0.048, 6.036, -7.44], [-4.223, 6.112, -7.354], [-4.248, 4.501, -5.309], [-4.248, 10.502, -5.309], [0.0, 4.501, -5.309], [-2.124, 8.954, -5.309], [-6.372, 8.954, -5.309], [-2.124, 2.953, -5.309], [-4.248, 6.048, -3.186], [-2.124, 7.501, -3.186], [0.0, 0.047, -3.186], [-6.372, 7.501, -3.186], [0.0, 6.048, -3.186], [-2.124, 1.5, -3.186], [-4.248, 4.501, -1.062], [-4.248, 10.502, -1.062], [0.0, 4.501, -1.062], [-2.124, 8.954, -1.062], [-6.372, 8.954, -1.062], [-2.124, 2.953, -1.062], [-4.248, 6.048, 1.062], [-2.124, 7.501, 1.062], [0.0, 0.047, 1.062], [-6.372, 7.501, 1.062], [0.0, 6.048, 1.062], [-2.124, 1.5, 1.062], [-4.248, 4.501, 3.186], [-4.248, 10.502, 3.186], [0.0, 4.501, 3.186], [-2.124, 8.954, 3.186], [-6.372, 8.954, 3.186], [-2.124, 2.953, 3.186], [-4.248, 6.048, 5.309], [-2.124, 7.501, 5.309], [0.0, 0.047, 5.309], [-6.372, 7.501, 5.309], [0.0, 6.048, 5.309], [-2.124, 1.5, 5.309], [-2.144, 3.007, 7.371], [-6.293, 9.002, 7.379], [-2.178, 8.927, 7.424], [-4.306, 4.462, 7.413], [0.027, 4.478, 7.427], [-4.21, 10.591, 7.508], [-2.22, 7.324, 9.415], [2.09, 7.537, 9.458], [-6.251, 7.627, 9.496], [-0.018, 6.026, 9.542], [0.074, 0.252, 9.588], [-4.356, 5.87, 9.629], [-2.543, 8.427, 11.673], [-5.715, 8.928, 11.703], [-2.347, 2.563, 11.772], [-4.643, 4.307, 11.854], [-0.082, 5.218, 12.101], [2.373, 5.624, 12.142], [-7.96, 6.135, 12.244], [-6.357, 5.116, 13.74], [-4.221, 8.156, 13.786], [-0.857, 1.304, 13.793], [-1.54, 6.298, 13.77], [-3.956, 5.699, 13.781], [0.92, 6.779, 13.804], [-6.762, 7.65, 13.816], [1.36, 4.122, 13.814], [-1.134, 3.785, 13.797], [-4.632, 10.629, 13.886], [-3.611, 3.255, 13.924], [-1.776, 8.693, 14.061], [-5.71, 9.173, 15.602], [-5.357, 6.692, 15.616], [2.403, 5.708, 15.61], [0.294, 2.698, 15.615], [-2.187, 2.228, 15.628], [-7.835, 6.203, 15.613], [-2.908, 7.172, 15.658], [-0.058, 5.206, 15.629], [-2.52, 4.742, 15.656], [-3.247, 9.719, 15.694], [-5.008, 4.236, 15.696], [-0.378, 7.686, 15.718], [-6.435, 5.219, 17.452], [-4.313, 8.208, 17.451], [-6.78, 7.708, 17.425], [-0.76, 1.203, 17.409], [-4.684, 10.714, 17.434], [1.36, 4.196, 17.42], [-1.11, 3.704, 17.436], [-3.578, 3.213, 17.471], [1.032, 6.686, 17.45], [-1.459, 6.203, 17.468], [-3.946, 5.713, 17.474], [-1.826, 8.702, 17.465], [-7.854, 6.218, 19.238], [-5.734, 9.214, 19.241], [0.296, 2.7, 19.237], [-2.164, 2.194, 19.243], [2.426, 5.709, 19.257], [-0.043, 5.195, 19.249], [-2.518, 4.7, 19.26], [-5.011, 4.207, 19.252], [-0.39, 7.702, 19.261], [-2.877, 7.204, 19.261], [-5.372, 6.714, 19.252], [-3.251, 9.713, 19.24], [-0.761, 1.2, 21.065], [1.354, 4.204, 21.064], [-1.103, 3.695, 21.054], [-3.577, 3.204, 21.05], [1.012, 6.701, 21.061], [-1.451, 6.197, 21.056], [-3.944, 5.707, 21.027], [-6.436, 5.211, 21.025], [-1.819, 8.71, 21.03], [-4.315, 8.214, 21.024], [-6.791, 7.713, 21.037], [-4.66, 10.711, 21.04], [-2.174, 2.204, 22.86], [-0.062, 5.206, 22.885], [-2.534, 4.717, 22.855], [-5.013, 4.216, 22.837], [-0.413, 7.718, 22.857], [-2.884, 7.214, 22.815], [-5.366, 6.69, 22.818], [-7.831, 6.194, 22.857], [-3.232, 9.71, 22.816], [-5.717, 9.206, 22.843], [0.304, 2.697, 22.872], [2.424, 5.695, 22.856]]}}, {"contact_face": "(110)", "contact_strains_percent": [2.9, 2.7], "area_angstrom2": 76.5, "formula": "As18Cu79In37P20", "electron_barrier_eV": -0.02, "hole_barrier_eV": 0.77, "interface_energy_J_per_m2": 0.97, "k_mesh": [4, 4, 1], "largest_force_eV_per_angstrom": 0.053, "relaxation_settled": true, "thickest_mixed_layer_angstrom": 0.6, "contact_atoms": 79, "contact_atoms_over_3.6_angstrom_from_the_semiconductors": 45, "structure_from_the_learned_potential": {"lattice_angstrom": [[4.248, 6.001, 0.0], [-8.496, 6.001, 0.0], [-1.296, 3.617, 38.411]], "species": ["Cu", "Cu", "Cu", "Cu", "Cu", "Cu", "Cu", "Cu", "Cu", "Cu", "Cu", "Cu", "Cu", "Cu", "Cu", "Cu", "Cu", "Cu", "Cu", "Cu", "Cu", "Cu", "P", "In", "P", "Cu", "As", "As", "As", "In", "In", "In", "In", "In", "In", "P", "P", "P", "As", "As", "As", "In", "In", "In", "In", "P", "In", "P", "In", "P", "As", "As", "As", "In", "In", "In", "In", "P", "In", "P", "In", "P", "As", "As", "As", "In", "In", "In", "In", "P", "In", "P", "In", "P", "As", "In", "In", "In", "As", "As", "In", "In", "P", "P", "P", "In", "As", "As", "In", "In", "In", "As", "P", "In", "In", "P", "Cu", "P", "In", "Cu", "Cu", "Cu", "Cu", "Cu", "Cu", "Cu", "Cu", "Cu", "Cu", "Cu", "Cu", "Cu", "Cu", "Cu", "Cu", "Cu", "Cu", "Cu", "Cu", "Cu", "Cu", "Cu", "Cu", "Cu", "Cu", "Cu", "Cu", "Cu", "Cu", "Cu", "Cu", "Cu", "Cu", "Cu", "Cu", "Cu", "Cu", "Cu", "Cu", "Cu", "Cu", "Cu", "Cu", "Cu", "Cu", "Cu", "Cu", "Cu", "Cu", "Cu", "Cu", "Cu", "Cu", "Cu"], "cartesian_positions_angstrom": [[-5.254, 8.593, -14.481], [-5.219, 4.118, -14.478], [1.084, 4.09, -14.397], [-3.115, 2.608, -14.424], [-1.03, 5.6, -14.413], [-7.452, 5.556, -14.406], [-0.998, 1.099, -14.354], [-3.17, 7.081, -14.4], [-2.99, 9.338, -13.279], [-0.906, 7.846, -13.239], [-5.418, 6.284, -13.237], [1.087, 6.335, -13.192], [3.173, 4.754, -13.189], [-1.028, 3.415, -13.155], [-3.148, 4.863, -13.184], [1.115, 1.932, -13.096], [-4.832, 8.512, -12.022], [-3.133, 2.661, -11.969], [1.017, 4.22, -11.923], [-5.209, 4.066, -11.953], [-1.079, 5.722, -11.862], [-3.33, 11.308, -11.82], [-2.484, 7.68, -11.643], [-1.118, 0.99, -11.583], [-6.378, 7.115, -11.176], [-4.124, 6.209, -11.124], [-0.087, 4.674, -9.777], [-4.28, 10.612, -9.678], [-4.195, 4.349, -9.657], [-1.991, 2.862, -9.497], [2.072, 3.076, -9.427], [-2.212, 8.98, -9.401], [-4.26, 6.005, -7.488], [0.028, 6.036, -7.476], [0.022, 0.04, -7.441], [-6.366, 7.503, -7.406], [2.151, 7.473, -7.38], [-2.132, 7.442, -7.394], [-4.248, 4.501, -5.309], [-4.248, 10.502, -5.309], [0.0, 4.501, -5.309], [-2.124, 8.954, -5.309], [-6.372, 8.954, -5.309], [-2.124, 2.953, -5.309], [-4.248, 6.048, -3.186], [-2.124, 7.501, -3.186], [0.0, 0.047, -3.186], [-6.372, 7.501, -3.186], [0.0, 6.048, -3.186], [-2.124, 1.5, -3.186], [-4.248, 4.501, -1.062], [-4.248, 10.502, -1.062], [0.0, 4.501, -1.062], [-2.124, 8.954, -1.062], [-6.372, 8.954, -1.062], [-2.124, 2.953, -1.062], [-4.248, 6.048, 1.062], [-2.124, 7.501, 1.062], [0.0, 0.047, 1.062], [-6.372, 7.501, 1.062], [0.0, 6.048, 1.062], [-2.124, 1.5, 1.062], [-4.248, 4.501, 3.186], [-4.248, 10.502, 3.186], [0.0, 4.501, 3.186], [-2.124, 8.954, 3.186], [-6.372, 8.954, 3.186], [-2.124, 2.953, 3.186], [-4.248, 6.048, 5.309], [-2.124, 7.501, 5.309], [0.0, 0.047, 5.309], [-6.372, 7.501, 5.309], [0.0, 6.048, 5.309], [-2.124, 1.5, 5.309], [-4.256, 10.448, 7.399], [-2.126, 2.971, 7.399], [-6.412, 8.952, 7.422], [-2.091, 8.956, 7.43], [-4.234, 4.528, 7.439], [-0.012, 4.528, 7.495], [4.166, 6.03, 9.469], [-4.214, 6.148, 9.502], [2.091, 7.5, 9.498], [-6.435, 7.43, 9.515], [-2.069, 7.547, 9.608], [0.0, 6.023, 9.683], [-4.364, 10.348, 11.483], [-4.104, 4.596, 11.592], [-2.057, 9.157, 11.616], [-2.023, 2.931, 11.597], [-6.5, 8.783, 11.663], [0.022, 4.515, 11.9], [2.213, 7.33, 13.614], [-4.143, 5.937, 13.834], [-4.838, 11.128, 13.887], [-6.316, 7.591, 14.035], [0.038, 7.656, 14.215], [-1.962, 8.852, 14.225], [-0.277, 5.016, 14.613], [0.009, 1.413, 15.024], [-4.279, 8.416, 15.115], [-6.594, 5.398, 15.175], [-2.159, 6.857, 15.338], [1.987, 3.651, 15.309], [-4.463, 3.875, 15.436], [-2.202, 2.578, 15.432], [1.921, 6.121, 16.387], [-4.449, 10.708, 16.473], [-2.317, 4.725, 16.565], [-4.371, 6.156, 16.549], [-2.353, 9.192, 16.566], [-6.5, 7.582, 16.539], [-0.142, 3.276, 16.629], [-0.129, 7.686, 16.676], [-0.197, 0.959, 17.658], [-4.438, 8.444, 17.736], [-0.19, 5.478, 17.779], [-6.55, 5.412, 17.746], [1.962, 3.96, 17.775], [-2.302, 6.959, 17.841], [-2.289, 2.472, 17.83], [-4.422, 3.942, 17.869], [-2.312, 9.202, 19.034], [-4.442, 6.213, 19.026], [-4.422, 10.712, 18.976], [-6.568, 7.7, 18.972], [1.943, 6.211, 18.934], [-0.175, 3.213, 19.054], [-0.184, 7.704, 19.099], [-2.298, 4.717, 19.063], [-4.439, 8.467, 20.236], [-6.56, 5.458, 20.241], [1.948, 3.964, 20.244], [-0.195, 0.951, 20.19], [-0.184, 5.457, 20.28], [-2.306, 2.46, 20.285], [-2.321, 6.958, 20.307], [-4.429, 3.969, 20.308], [-6.561, 7.714, 21.455], [-4.432, 10.715, 21.486], [-0.186, 3.211, 21.519], [1.93, 6.211, 21.451], [-2.309, 4.711, 21.551], [-0.194, 7.707, 21.552], [-4.44, 6.226, 21.512], [-2.305, 9.212, 21.513], [-0.188, 0.955, 22.678], [1.935, 3.966, 22.724], [-2.332, 2.461, 22.743], [-0.187, 5.446, 22.786], [-4.441, 3.975, 22.769], [-2.309, 6.952, 22.774], [-6.568, 5.473, 22.719], [-4.422, 8.481, 22.722]]}, "structure_relaxed_in_r2scan": {"lattice_angstrom": [[4.248, 6.001, 0.0], [-8.496, 6.001, 0.0], [-1.285, 3.605, 38.435]], "species": ["Cu", "Cu", "Cu", "Cu", "Cu", "Cu", "Cu", "Cu", "Cu", "Cu", "Cu", "Cu", "Cu", "Cu", "Cu", "Cu", "Cu", "Cu", "Cu", "Cu", "Cu", "Cu", "P", "In", "P", "Cu", "As", "As", "As", "In", "In", "In", "In", "In", "In", "P", "P", "P", "As", "As", "As", "In", "In", "In", "In", "P", "In", "P", "In", "P", "As", "As", "As", "In", "In", "In", "In", "P", "In", "P", "In", "P", "As", "As", "As", "In", "In", "In", "In", "P", "In", "P", "In", "P", "As", "In", "In", "In", "As", "As", "In", "In", "P", "P", "P", "In", "As", "As", "In", "In", "In", "As", "P", "In", "In", "P", "Cu", "P", "In", "Cu", "Cu", "Cu", "Cu", "Cu", "Cu", "Cu", "Cu", "Cu", "Cu", "Cu", "Cu", "Cu", "Cu", "Cu", "Cu", "Cu", "Cu", "Cu", "Cu", "Cu", "Cu", "Cu", "Cu", "Cu", "Cu", "Cu", "Cu", "Cu", "Cu", "Cu", "Cu", "Cu", "Cu", "Cu", "Cu", "Cu", "Cu", "Cu", "Cu", "Cu", "Cu", "Cu", "Cu", "Cu", "Cu", "Cu", "Cu", "Cu", "Cu", "Cu", "Cu", "Cu", "Cu", "Cu"], "cartesian_positions_angstrom": [[-5.27, 8.593, -14.482], [-5.232, 4.124, -14.472], [1.081, 4.085, -14.41], [-3.119, 2.618, -14.439], [-1.043, 5.61, -14.42], [-7.456, 5.562, -14.401], [-0.996, 1.112, -14.365], [-3.19, 7.074, -14.403], [-3.006, 9.351, -13.278], [-0.911, 7.857, -13.24], [-5.409, 6.278, -13.243], [1.077, 6.341, -13.225], [3.177, 4.74, -13.193], [-1.032, 3.429, -13.174], [-3.158, 4.864, -13.184], [1.132, 1.933, -13.093], [-4.843, 8.476, -12.046], [-3.132, 2.648, -11.997], [1.003, 4.248, -11.945], [-5.206, 4.067, -11.96], [-1.096, 5.738, -11.872], [-3.316, 11.337, -11.834], [-2.518, 7.676, -11.66], [-1.113, 0.995, -11.64], [-6.378, 7.131, -11.143], [-4.138, 6.2, -11.092], [-0.114, 4.686, -9.805], [-4.259, 10.612, -9.676], [-4.195, 4.336, -9.631], [-1.992, 2.831, -9.515], [2.062, 3.101, -9.446], [-2.203, 8.953, -9.395], [-4.281, 6.005, -7.494], [0.03, 6.024, -7.491], [0.026, 0.038, -7.455], [-6.372, 7.529, -7.41], [2.148, 7.466, -7.366], [-2.133, 7.426, -7.375], [-4.248, 4.501, -5.309], [-4.248, 10.502, -5.309], [0.0, 4.501, -5.309], [-2.124, 8.954, -5.309], [-6.372, 8.954, -5.309], [-2.124, 2.953, -5.309], [-4.248, 6.048, -3.186], [-2.124, 7.501, -3.186], [0.0, 0.047, -3.186], [-6.372, 7.501, -3.186], [0.0, 6.048, -3.186], [-2.124, 1.5, -3.186], [-4.248, 4.501, -1.062], [-4.248, 10.502, -1.062], [0.0, 4.501, -1.062], [-2.124, 8.954, -1.062], [-6.372, 8.954, -1.062], [-2.124, 2.953, -1.062], [-4.248, 6.048, 1.062], [-2.124, 7.501, 1.062], [0.0, 0.047, 1.062], [-6.372, 7.501, 1.062], [0.0, 6.048, 1.062], [-2.124, 1.5, 1.062], [-4.248, 4.501, 3.186], [-4.248, 10.502, 3.186], [0.0, 4.501, 3.186], [-2.124, 8.954, 3.186], [-6.372, 8.954, 3.186], [-2.124, 2.953, 3.186], [-4.248, 6.048, 5.309], [-2.124, 7.501, 5.309], [0.0, 0.047, 5.309], [-6.372, 7.501, 5.309], [0.0, 6.048, 5.309], [-2.124, 1.5, 5.309], [-4.256, 10.454, 7.396], [-2.122, 2.972, 7.402], [-6.413, 8.955, 7.425], [-2.091, 8.958, 7.439], [-4.232, 4.531, 7.431], [-0.012, 4.535, 7.485], [4.167, 6.023, 9.483], [-4.21, 6.145, 9.504], [2.09, 7.499, 9.484], [-6.432, 7.426, 9.492], [-2.068, 7.554, 9.603], [-0.001, 6.013, 9.694], [-4.372, 10.364, 11.502], [-4.108, 4.594, 11.585], [-2.065, 9.164, 11.629], [-2.006, 2.945, 11.579], [-6.508, 8.776, 11.651], [0.031, 4.532, 11.901], [2.188, 7.356, 13.587], [-4.151, 5.94, 13.837], [-4.925, 11.159, 13.909], [-6.294, 7.586, 14.007], [0.017, 7.686, 14.205], [-1.971, 8.86, 14.235], [-0.232, 5.068, 14.652], [0.043, 1.438, 15.012], [-4.28, 8.418, 15.115], [-6.634, 5.413, 15.179], [-2.165, 6.86, 15.344], [1.971, 3.616, 15.308], [-4.467, 3.881, 15.44], [-2.205, 2.564, 15.432], [1.942, 6.103, 16.405], [-4.45, 10.694, 16.484], [-2.318, 4.714, 16.571], [-4.372, 6.152, 16.558], [-2.351, 9.19, 16.569], [-6.495, 7.572, 16.557], [-0.146, 3.264, 16.627], [-0.116, 7.683, 16.67], [-0.192, 0.953, 17.662], [-4.443, 8.441, 17.741], [-0.189, 5.473, 17.776], [-6.546, 5.4, 17.747], [1.964, 3.943, 17.791], [-2.297, 6.96, 17.846], [-2.283, 2.464, 17.823], [-4.427, 3.937, 17.871], [-2.323, 9.194, 19.037], [-4.449, 6.212, 19.029], [-4.425, 10.71, 18.976], [-6.565, 7.687, 18.988], [1.944, 6.206, 18.94], [-0.17, 3.212, 19.058], [-0.174, 7.695, 19.092], [-2.288, 4.714, 19.058], [-4.432, 8.462, 20.255], [-6.559, 5.446, 20.25], [1.946, 3.963, 20.258], [-0.194, 0.948, 20.204], [-0.184, 5.455, 20.292], [-2.306, 2.456, 20.288], [-2.321, 6.948, 20.317], [-4.432, 3.961, 20.307], [-6.574, 7.712, 21.47], [-4.437, 10.712, 21.497], [-0.185, 3.197, 21.533], [1.935, 6.198, 21.469], [-2.306, 4.695, 21.552], [-0.19, 7.704, 21.553], [-4.442, 6.225, 21.522], [-2.304, 9.214, 21.526], [-0.19, 0.943, 22.702], [1.932, 3.955, 22.746], [-2.33, 2.449, 22.748], [-0.187, 5.433, 22.802], [-4.436, 3.975, 22.767], [-2.302, 6.948, 22.778], [-6.577, 5.475, 22.732], [-4.422, 8.479, 22.74]]}}, {"contact_face": "(110)", "contact_strains_percent": [-3.0, -3.1], "area_angstrom2": 51.0, "formula": "As12Cu60In26P14", "electron_barrier_eV": -0.18, "hole_barrier_eV": 0.93, "interface_energy_J_per_m2": 0.91, "k_mesh": [4, 4, 1], "largest_force_eV_per_angstrom": 0.086, "relaxation_settled": true, "thickest_mixed_layer_angstrom": 0.0, "contact_atoms": 60, "contact_atoms_over_3.6_angstrom_from_the_semiconductors": 39, "structure_from_the_learned_potential": {"lattice_angstrom": [[4.248, 6.001, 0.0], [-4.248, 6.001, 0.0], [-0.706, 2.001, 40.377]], "species": ["Cu", "Cu", "Cu", "Cu", "Cu", "Cu", "Cu", "Cu", "Cu", "Cu", "Cu", "Cu", "Cu", "Cu", "Cu", "Cu", "Cu", "Cu", "P", "P", "In", "In", "In", "In", "As", "As", "P", "P", "In", "In", "As", "As", "In", "In", "In", "P", "In", "P", "As", "As", "In", "In", "In", "P", "In", "P", "As", "As", "In", "In", "In", "P", "In", "P", "As", "As", "In", "In", "In", "In", "P", "P", "As", "As", "In", "In", "In", "In", "P", "P", "Cu", "Cu", "Cu", "Cu", "Cu", "Cu", "Cu", "Cu", "Cu", "Cu", "Cu", "Cu", "Cu", "Cu", "Cu", "Cu", "Cu", "Cu", "Cu", "Cu", "Cu", "Cu", "Cu", "Cu", "Cu", "Cu", "Cu", "Cu", "Cu", "Cu", "Cu", "Cu", "Cu", "Cu", "Cu", "Cu", "Cu", "Cu", "Cu", "Cu", "Cu", "Cu"], "cartesian_positions_angstrom": [[1.156, 9.794, -15.885], [1.159, 3.792, -15.885], [2.552, 5.792, -15.884], [-1.69, 5.797, -15.876], [-0.263, 7.784, -15.866], [-0.264, 1.784, -15.847], [-2.382, 7.793, -14.621], [1.853, 7.794, -14.604], [-0.946, 3.797, -14.583], [-0.946, 9.808, -14.582], [-3.837, 5.779, -14.568], [0.414, 5.779, -14.546], [1.219, 9.735, -13.304], [1.242, 3.718, -13.291], [2.517, 5.823, -13.286], [-1.744, 5.836, -13.282], [-0.307, 1.839, -13.104], [-0.318, 7.849, -13.094], [1.85, 7.88, -12.018], [-2.401, 7.856, -11.994], [0.342, 5.601, -11.734], [-3.916, 5.575, -11.722], [-2.167, 8.906, -9.6], [2.093, 8.889, -9.581], [-0.054, 4.468, -9.459], [-0.029, 10.43, -9.437], [-2.134, 7.524, -7.472], [2.103, 7.477, -7.44], [-0.031, 6.07, -7.393], [0.007, 0.081, -7.377], [0.0, 10.502, -5.309], [0.0, 4.501, -5.309], [-2.124, 8.954, -5.309], [2.124, 8.954, -5.309], [0.0, 0.047, -3.186], [-2.124, 7.501, -3.186], [0.0, 6.048, -3.186], [2.124, 7.501, -3.186], [0.0, 10.502, -1.062], [0.0, 4.501, -1.062], [-2.124, 8.954, -1.062], [2.124, 8.954, -1.062], [0.0, 0.047, 1.062], [-2.124, 7.501, 1.062], [0.0, 6.048, 1.062], [2.124, 7.501, 1.062], [0.0, 10.502, 3.186], [0.0, 4.501, 3.186], [-2.124, 8.954, 3.186], [2.124, 8.954, 3.186], [0.0, 0.047, 5.309], [-2.124, 7.501, 5.309], [0.0, 6.048, 5.309], [2.124, 7.501, 5.309], [-0.003, 4.469, 7.418], [-0.003, 10.471, 7.42], [2.118, 8.928, 7.425], [-2.128, 8.927, 7.427], [-0.004, 6.058, 9.488], [-0.005, 0.059, 9.491], [2.12, 7.485, 9.583], [-2.125, 7.483, 9.588], [-0.03, 4.436, 11.564], [-0.032, 10.443, 11.57], [2.091, 8.886, 11.728], [-2.154, 8.888, 11.731], [0.338, 5.579, 13.84], [-3.908, 5.581, 13.846], [1.837, 7.854, 14.125], [-2.413, 7.861, 14.133], [-0.319, 7.83, 15.214], [-0.325, 1.831, 15.223], [2.508, 5.819, 15.398], [-1.734, 5.816, 15.399], [1.235, 9.718, 15.406], [1.221, 3.724, 15.415], [-3.831, 5.762, 16.675], [0.414, 5.765, 16.681], [-0.945, 9.801, 16.686], [-0.949, 3.801, 16.7], [-2.392, 7.79, 16.72], [1.852, 7.79, 16.727], [-0.264, 1.782, 17.96], [-0.267, 7.787, 17.964], [2.554, 5.788, 17.994], [-1.696, 5.791, 17.996], [1.16, 3.785, 18.006], [1.156, 9.789, 18.008], [-3.808, 5.789, 19.286], [-2.392, 7.789, 19.286], [-0.977, 3.788, 19.286], [-0.977, 9.789, 19.286], [0.439, 5.789, 19.286], [1.855, 7.789, 19.286], [-0.269, 1.788, 20.592], [1.147, 3.788, 20.592], [-1.685, 5.789, 20.592], [2.563, 5.789, 20.592], [-0.269, 7.789, 20.592], [1.147, 9.789, 20.592], [-0.977, 3.788, 21.898], [0.439, 5.789, 21.898], [-2.392, 7.789, 21.898], [1.855, 7.789, 21.898], [-0.977, 9.789, 21.898], [-3.808, 5.789, 21.898], [-1.685, 5.789, 23.204], [-0.269, 7.789, 23.204], [1.147, 3.788, 23.204], [1.147, 9.789, 23.204], [2.563, 5.789, 23.204], [-0.269, 1.788, 23.204]]}, "structure_relaxed_in_r2scan": {"lattice_angstrom": [[4.248, 6.001, 0.0], [-4.248, 6.001, 0.0], [-0.697, 2.028, 40.505]], "species": ["Cu", "Cu", "Cu", "Cu", "Cu", "Cu", "Cu", "Cu", "Cu", "Cu", "Cu", "Cu", "Cu", "Cu", "Cu", "Cu", "Cu", "Cu", "P", "P", "In", "In", "In", "In", "As", "As", "P", "P", "In", "In", "As", "As", "In", "In", "In", "P", "In", "P", "As", "As", "In", "In", "In", "P", "In", "P", "As", "As", "In", "In", "In", "P", "In", "P", "As", "As", "In", "In", "In", "In", "P", "P", "As", "As", "In", "In", "In", "In", "P", "P", "Cu", "Cu", "Cu", "Cu", "Cu", "Cu", "Cu", "Cu", "Cu", "Cu", "Cu", "Cu", "Cu", "Cu", "Cu", "Cu", "Cu", "Cu", "Cu", "Cu", "Cu", "Cu", "Cu", "Cu", "Cu", "Cu", "Cu", "Cu", "Cu", "Cu", "Cu", "Cu", "Cu", "Cu", "Cu", "Cu", "Cu", "Cu", "Cu", "Cu", "Cu", "Cu"], "cartesian_positions_angstrom": [[1.161, 9.784, -15.95], [1.158, 3.785, -15.948], [2.546, 5.786, -15.923], [-1.7, 5.784, -15.924], [-0.267, 7.779, -15.891], [-0.27, 1.781, -15.888], [-2.405, 7.795, -14.657], [1.841, 7.796, -14.648], [-0.94, 3.8, -14.632], [-0.938, 9.799, -14.642], [-3.825, 5.768, -14.605], [0.423, 5.766, -14.601], [1.242, 9.733, -13.31], [1.254, 3.72, -13.31], [2.537, 5.817, -13.308], [-1.717, 5.823, -13.308], [-0.341, 1.859, -13.136], [-0.348, 7.865, -13.133], [1.823, 7.899, -11.984], [-2.423, 7.888, -11.968], [0.393, 5.607, -11.743], [-3.86, 5.603, -11.727], [-2.169, 8.912, -9.594], [2.096, 8.896, -9.598], [-0.042, 4.486, -9.453], [-0.031, 10.461, -9.439], [-2.127, 7.511, -7.43], [2.124, 7.503, -7.427], [-0.005, 6.079, -7.391], [0.001, 0.075, -7.392], [0.0, 10.502, -5.309], [0.0, 4.501, -5.309], [-2.124, 8.954, -5.309], [2.124, 8.954, -5.309], [0.0, 0.047, -3.186], [-2.124, 7.501, -3.186], [0.0, 6.048, -3.186], [2.124, 7.501, -3.186], [0.0, 10.502, -1.062], [0.0, 4.501, -1.062], [-2.124, 8.954, -1.062], [2.124, 8.954, -1.062], [0.0, 0.047, 1.062], [-2.124, 7.501, 1.062], [0.0, 6.048, 1.062], [2.124, 7.501, 1.062], [0.0, 10.502, 3.186], [0.0, 4.501, 3.186], [-2.124, 8.954, 3.186], [2.124, 8.954, 3.186], [0.0, 0.047, 5.309], [-2.124, 7.501, 5.309], [0.0, 6.048, 5.309], [2.124, 7.501, 5.309], [-0.002, 4.488, 7.406], [-0.002, 10.49, 7.407], [2.122, 8.948, 7.43], [-2.126, 8.947, 7.431], [0.002, 6.055, 9.495], [0.002, 0.054, 9.496], [2.126, 7.486, 9.532], [-2.122, 7.485, 9.533], [-0.03, 4.447, 11.548], [-0.03, 10.449, 11.55], [2.094, 8.876, 11.699], [-2.153, 8.875, 11.701], [0.368, 5.588, 13.828], [-3.879, 5.588, 13.832], [1.81, 7.858, 14.068], [-2.438, 7.858, 14.072], [-0.351, 7.856, 15.223], [-0.354, 1.857, 15.225], [2.521, 5.812, 15.395], [-1.724, 5.81, 15.396], [1.251, 9.708, 15.392], [1.245, 3.71, 15.394], [-3.828, 5.77, 16.684], [0.419, 5.771, 16.687], [-0.941, 9.805, 16.719], [-0.942, 3.804, 16.724], [-2.406, 7.79, 16.734], [1.84, 7.79, 16.738], [-0.268, 1.785, 17.968], [-0.27, 7.787, 17.968], [2.553, 5.792, 18.006], [-1.697, 5.794, 18.007], [1.165, 3.792, 18.027], [1.163, 9.794, 18.027], [-3.82, 5.801, 19.32], [-2.391, 7.794, 19.328], [-0.962, 3.786, 19.323], [-0.962, 9.787, 19.323], [0.428, 5.801, 19.32], [1.857, 7.794, 19.328], [-0.265, 1.796, 20.623], [1.152, 3.8, 20.637], [-1.683, 5.792, 20.625], [2.565, 5.792, 20.624], [-0.266, 7.797, 20.624], [1.152, 9.8, 20.636], [-0.97, 3.803, 21.947], [0.445, 5.803, 21.94], [-2.391, 7.793, 21.946], [1.857, 7.793, 21.945], [-0.969, 9.804, 21.947], [-3.803, 5.803, 21.94], [-1.669, 5.799, 23.252], [-0.275, 7.815, 23.259], [1.16, 3.797, 23.248], [1.16, 9.798, 23.248], [2.578, 5.799, 23.251], [-0.276, 1.815, 23.26]]}}, {"contact_face": "(311)", "contact_strains_percent": [1.3, -5.1], "area_angstrom2": 51.0, "formula": "As12Cu58In22P14", "electron_barrier_eV": -0.18, "hole_barrier_eV": 0.93, "interface_energy_J_per_m2": 0.89, "rough_electron_barriers_at_the_semiconductors_upper_and_lower_faces_from_the_field_in_its_middle_eV": [-0.11, -0.24], "k_mesh": [4, 4, 1], "largest_force_eV_per_angstrom": 0.027, "relaxation_settled": true, "thickest_mixed_layer_angstrom": 0.4, "contact_atoms": 58, "contact_atoms_over_3.6_angstrom_from_the_semiconductors": 33, "structure_from_the_learned_potential": {"lattice_angstrom": [[4.248, 6.001, 0.0], [-4.248, 6.001, 0.0], [1.882, 1.134, 37.693]], "species": ["Cu", "Cu", "Cu", "Cu", "Cu", "Cu", "Cu", "Cu", "Cu", "Cu", "Cu", "Cu", "Cu", "Cu", "Cu", "P", "P", "Cu", "Cu", "As", "As", "In", "In", "In", "In", "P", "P", "As", "As", "In", "In", "In", "P", "In", "P", "As", "As", "In", "In", "In", "P", "In", "P", "As", "As", "In", "In", "In", "P", "In", "P", "In", "In", "As", "As", "P", "P", "In", "In", "In", "In", "As", "As", "Cu", "P", "P", "Cu", "Cu", "Cu", "Cu", "Cu", "Cu", "Cu", "Cu", "Cu", "Cu", "Cu", "Cu", "Cu", "Cu", "Cu", "Cu", "Cu", "Cu", "Cu", "Cu", "Cu", "Cu", "Cu", "Cu", "Cu", "Cu", "Cu", "Cu", "Cu", "Cu", "Cu", "Cu", "Cu", "Cu", "Cu", "Cu", "Cu", "Cu", "Cu", "Cu"], "cartesian_positions_angstrom": [[-0.437, 0.903, -14.572], [-0.433, 8.114, -14.558], [-0.454, 5.704, -14.555], [-0.452, 3.323, -14.55], [-0.454, 10.515, -14.519], [-2.411, 6.851, -13.499], [1.821, 5.726, -13.489], [1.852, 8.158, -13.476], [-2.473, 4.501, -13.443], [1.806, 3.326, -13.395], [-0.221, 4.513, -12.356], [-0.068, 2.087, -12.331], [-0.188, 9.316, -12.289], [-0.029, 6.92, -12.245], [-0.156, 11.69, -12.182], [-2.014, 7.944, -11.532], [2.241, 7.138, -11.489], [-2.111, 5.625, -11.186], [1.979, 4.848, -11.166], [0.129, 10.633, -9.827], [-0.144, 4.615, -9.79], [2.105, 8.82, -9.525], [2.116, 3.07, -9.236], [0.005, 11.989, -7.5], [0.013, 5.999, -7.494], [2.135, 7.436, -7.396], [-2.117, 7.446, -7.351], [0.0, 10.502, -5.309], [0.0, 4.501, -5.309], [-2.124, 8.954, -5.309], [2.124, 8.954, -5.309], [0.0, 0.047, -3.186], [-2.124, 7.501, -3.186], [0.0, 6.048, -3.186], [2.124, 7.501, -3.186], [0.0, 10.502, -1.062], [0.0, 4.501, -1.062], [-2.124, 8.954, -1.062], [2.124, 8.954, -1.062], [0.0, 0.047, 1.062], [-2.124, 7.501, 1.062], [0.0, 6.048, 1.062], [2.124, 7.501, 1.062], [0.0, 10.502, 3.186], [0.0, 4.501, 3.186], [-2.124, 8.954, 3.186], [2.124, 8.954, 3.186], [0.0, 0.047, 5.309], [-2.124, 7.501, 5.309], [0.0, 6.048, 5.309], [2.124, 7.501, 5.309], [2.122, 9.012, 7.37], [-2.129, 8.948, 7.406], [-0.028, 10.52, 7.477], [0.023, 4.523, 7.478], [-2.131, 7.4, 9.459], [2.12, 7.608, 9.506], [0.062, 6.078, 9.623], [4.173, 6.065, 9.625], [-2.11, 3.292, 11.43], [-2.132, 8.795, 11.555], [0.179, 4.599, 11.853], [-0.18, 10.597, 11.883], [2.094, 5.638, 13.211], [-2.263, 7.017, 13.488], [1.99, 7.927, 13.577], [0.199, 11.612, 14.102], [-0.003, 6.83, 14.143], [0.137, 9.235, 14.281], [0.055, 2.029, 14.301], [0.171, 4.441, 14.315], [-1.844, 5.643, 15.384], [2.46, 4.436, 15.419], [-1.825, 3.249, 15.421], [-1.87, 8.091, 15.441], [2.409, 6.782, 15.496], [0.444, 10.455, 16.474], [0.427, 5.636, 16.501], [0.441, 3.258, 16.515], [0.418, 8.046, 16.518], [0.437, 0.834, 16.531], [-1.52, 6.843, 17.629], [-1.535, 4.449, 17.591], [2.729, 8.041, 17.64], [2.725, 5.638, 17.644], [-1.519, 9.241, 17.63], [-3.48, 5.641, 18.728], [0.769, 9.248, 18.719], [0.766, 6.844, 18.713], [0.767, 4.442, 18.734], [0.77, 2.044, 18.719], [3.065, 4.443, 19.838], [-1.188, 8.045, 19.831], [-1.19, 5.642, 19.825], [-1.19, 3.247, 19.816], [3.061, 6.842, 19.84], [1.105, 3.244, 20.938], [-3.145, 6.841, 20.93], [-3.142, 4.445, 20.936], [1.102, 8.045, 20.931], [1.105, 5.645, 20.921], [-0.858, 2.048, 22.018], [3.404, 5.64, 22.057], [-0.849, 9.248, 22.042], [-0.854, 6.842, 22.02], [-0.854, 4.444, 22.029]]}, "structure_relaxed_in_r2scan": {"lattice_angstrom": [[4.248, 6.001, 0.0], [-4.248, 6.001, 0.0], [1.844, 1.121, 37.742]], "species": ["Cu", "Cu", "Cu", "Cu", "Cu", "Cu", "Cu", "Cu", "Cu", "Cu", "Cu", "Cu", "Cu", "Cu", "Cu", "P", "P", "Cu", "Cu", "As", "As", "In", "In", "In", "In", "P", "P", "As", "As", "In", "In", "In", "P", "In", "P", "As", "As", "In", "In", "In", "P", "In", "P", "As", "As", "In", "In", "In", "P", "In", "P", "In", "In", "As", "As", "P", "P", "In", "In", "In", "In", "As", "As", "Cu", "P", "P", "Cu", "Cu", "Cu", "Cu", "Cu", "Cu", "Cu", "Cu", "Cu", "Cu", "Cu", "Cu", "Cu", "Cu", "Cu", "Cu", "Cu", "Cu", "Cu", "Cu", "Cu", "Cu", "Cu", "Cu", "Cu", "Cu", "Cu", "Cu", "Cu", "Cu", "Cu", "Cu", "Cu", "Cu", "Cu", "Cu", "Cu", "Cu", "Cu", "Cu"], "cartesian_positions_angstrom": [[-0.429, 0.915, -14.567], [-0.426, 8.126, -14.576], [-0.456, 5.716, -14.574], [-0.455, 3.329, -14.565], [-0.452, 10.529, -14.539], [-2.407, 6.862, -13.499], [1.815, 5.738, -13.505], [1.846, 8.18, -13.468], [-2.489, 4.516, -13.45], [1.784, 3.34, -13.417], [-0.26, 4.527, -12.388], [-0.07, 2.102, -12.328], [-0.215, 9.339, -12.332], [-0.036, 6.939, -12.269], [-0.162, 11.696, -12.179], [-2.007, 7.99, -11.538], [2.243, 7.129, -11.49], [-2.102, 5.693, -11.193], [1.948, 4.838, -11.199], [0.169, 10.595, -9.805], [-0.143, 4.598, -9.798], [2.131, 8.799, -9.493], [2.142, 3.083, -9.224], [0.018, 11.977, -7.52], [0.003, 5.984, -7.517], [2.136, 7.414, -7.369], [-2.115, 7.448, -7.336], [0.0, 10.502, -5.309], [0.0, 4.501, -5.309], [-2.124, 8.954, -5.309], [2.124, 8.954, -5.309], [0.0, 0.047, -3.186], [-2.124, 7.501, -3.186], [0.0, 6.048, -3.186], [2.124, 7.501, -3.186], [0.0, 10.502, -1.062], [0.0, 4.501, -1.062], [-2.124, 8.954, -1.062], [2.124, 8.954, -1.062], [0.0, 0.047, 1.062], [-2.124, 7.501, 1.062], [0.0, 6.048, 1.062], [2.124, 7.501, 1.062], [0.0, 10.502, 3.186], [0.0, 4.501, 3.186], [-2.124, 8.954, 3.186], [2.124, 8.954, 3.186], [0.0, 0.047, 5.309], [-2.124, 7.501, 5.309], [0.0, 6.048, 5.309], [2.124, 7.501, 5.309], [2.13, 9.015, 7.372], [-2.126, 8.945, 7.409], [-0.026, 10.523, 7.462], [0.03, 4.532, 7.467], [-2.122, 7.38, 9.435], [2.133, 7.616, 9.499], [0.084, 6.072, 9.632], [4.174, 6.057, 9.625], [-2.103, 3.309, 11.428], [-2.134, 8.794, 11.521], [0.192, 4.59, 11.842], [-0.183, 10.574, 11.849], [2.101, 5.681, 13.196], [-2.262, 7.044, 13.477], [1.997, 7.942, 13.569], [0.222, 11.604, 14.087], [-0.004, 6.844, 14.154], [0.171, 9.249, 14.301], [0.059, 2.027, 14.295], [0.21, 4.447, 14.322], [-1.836, 5.65, 15.376], [2.478, 4.446, 15.415], [-1.796, 3.258, 15.43], [-1.856, 8.102, 15.443], [2.417, 6.788, 15.489], [0.456, 10.462, 16.479], [0.434, 5.638, 16.498], [0.453, 3.258, 16.514], [0.421, 8.046, 16.515], [0.443, 0.838, 16.53], [-1.518, 6.844, 17.637], [-1.535, 4.458, 17.592], [2.731, 8.042, 17.645], [2.723, 5.643, 17.654], [-1.517, 9.252, 17.631], [-3.49, 5.646, 18.733], [0.767, 9.251, 18.732], [0.762, 6.85, 18.721], [0.749, 4.446, 18.737], [0.771, 2.046, 18.735], [3.05, 4.445, 19.85], [-1.198, 8.049, 19.849], [-1.2, 5.644, 19.844], [-1.196, 3.247, 19.826], [3.049, 6.846, 19.868], [1.087, 3.243, 20.96], [-3.16, 6.844, 20.956], [-3.154, 4.447, 20.963], [1.09, 8.046, 20.944], [1.095, 5.646, 20.944], [-0.875, 2.05, 22.054], [3.379, 5.634, 22.088], [-0.871, 9.247, 22.072], [-0.88, 6.84, 22.047], [-0.876, 4.442, 22.058]]}}], "notes_on_the_results": {"notes": ["in cell 4 the two interfaces together are rich in the semiconductor's anions, as the search could choose among a face's endings and add atoms; a real contact with fewer to draw on could have another barrier", "at electron barriers under 0.10 eV the Fermi level is inside r²SCAN's own conduction band, whose electrons may hold the barrier up", "the search could add or remove atoms at the chemical potentials given, as if from a reservoir, and the interface energy includes what that gained; had the two crystals been their only source, with pure elements left over or the alloy's proportions shifted, the same cells would give 1.04 J/m², or less if those elements reacted in turn"]}, "run_times": ["structure search with the learned potential PET-MAD, 8 runs (106 to 244 atoms): 874 to 1,677 s each on 16 vCPUs (AMD EPYC, Intel Xeon).", "r²SCAN relaxation in our DFT code, 4 runs (106 to 170 atoms): 109 to 378 s each on 16 vCPUs (AMD EPYC).", "r²SCAN single point in our DFT code (170 atoms): 1,292 s on 60 vCPUs (Intel Xeon).", "r²SCAN single point in our DFT code (154 atoms): 216 s on 60 vCPUs (Intel Xeon).", "r²SCAN single point in our DFT code, 2 runs (106 to 112 atoms): 162 to 238 s each on 16 vCPUs (AMD EPYC, Intel Xeon)."]}